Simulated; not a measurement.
{"formula": "NaHoSe2", "space_group": "R-3m", "property": "large polarons", "method": {"name": "r²SCAN+rVV10, by Fröhlich's model and Feynman's solution of it, from the band masses, the Born charges and the vibrations at Γ, with the response to a field in r²SCAN", "program": "our DFT code", "known_error": "In our tests on six simple semiconductors and halides, the electrons' coupling lay within 20% of the value that follows from measurements in five (listed by Devreese, arXiv:cond-mat/0004497) and was half of it in CuCl (whose measured phonon we took from memory), and holes, edges of d or f bands and compounds of Pb, Bi or Po weren't tested; none of those tests used our PAW files with 4f in the core."}, "notes": ["Spin–orbit coupling is left out. Where an edge is made of the levels of Se, other than s levels, it can change that carrier's mass severalfold, and the other values change with the mass.", "With 4f held in the core, the band edges are those of the other electrons, and the real crystal may have a 4f level between them.", "Masses are in electron masses, at the polar phonons' energy from each band edge, and α is the Fröhlich coupling. The model leaves out short-range forces, which can trap a carrier whatever its α.", "Here k is in the reciprocal vectors of the cell that is given.", "The remaining notes are on the crystal's structure and ground state.", "Ho is calculated as trivalent, with its 4f electrons held in the core, so their moment and levels are left out. Its PAW file is pslibrary's, regenerated with an added f projector that was set by agreement with VASP.", "The gap in r²SCAN+rVV10 is usually too narrow, but the 4f levels that are left out, above all Pr's and Tb's, can really lie inside a wide gap, and make the real one narrower still."], "structure": {"cell": {"a": 4.085, "c": 20.578}, "sites": [["Na", "3a", 0, 0, 0], ["Ho", "3b", 0, 0, 0.5], ["Se", "6c", 0, 0, 0.2439]], "relaxed_in": "r²SCAN+rVV10", "starting_structure": "a calculated one from the Materials Project"}, "values": {"electron_frohlich_coupling": 1.73, "electron_polaron_binding_meV": 47, "electron_polaron_mass_m_e": 0.7, "hole_frohlich_coupling": 1.92, "hole_polaron_binding_meV": 53, "hole_polaron_mass_m_e": 1.1, "mean_longitudinal_polar_phonon_meV": 27}, "ground_state": {"method": "r²SCAN+rVV10", "program": "our DFT code", "energy_above_hull_meV_per_atom": 0, "magnetic_order_without_4f_moments": "none"}, "notes_on_the_results": {"notes": ["ε∞ is 5.47 and ε₀ is 12.8, and 1/ε∞ − 1/ε₀, as a mean over directions, is 0.104. The longitudinal polar modes that screen most lie at about 28 meV.", "Electrons, at the zone-boundary point k = (0, 0.5, 1): the conductivity mass is 0.47, and α uses ⟨√m⟩² = 0.54. Summed over the polar modes, α is 1.73, and with a mean phonon of 27 meV the length √(ħ/2mω) is 16.2 Å. The polaron is bound by 47.4 meV, and its mass is 0.70. With the band's anisotropy, the coupling is taken to add to the polaron's mass as α = 2.02 would in a round band. By direction and band, the masses run from about 0.28 to 1.9 or more, so one mass stands for them only roughly.", "Holes, at Γ: the conductivity mass is 0.68, and α uses ⟨√m⟩² = 0.66, over 2 bands. Summed over the polar modes, α is 1.92, and with a mean phonon of 27 meV the length √(ħ/2mω) is 14.6 Å. The polaron is bound by 52.9 meV, and its mass is 1.1. With the band's anisotropy, the coupling is taken to add to the polaron's mass as α = 2.26 would in a round band. The bands' mixing, which is left out, would make the polaron heavier. By direction and band, the masses run from about 0.19 to 2.9 or more, so one mass stands for them only roughly."]}, "run_times": {"this_property": ["Our DFT code, r²SCAN+rVV10 finite-difference Γ-point phonons with their ground state (4 atoms, 108 k-points): 5.1 min on 4 vCPUs (AMD EPYC).", "Our DFT code, r²SCAN DFPT permittivity and Born charges with their ground state (4 atoms, 108 k-points, 864-point k-mesh for the field's response in a reduced basis, 1,176-point k-mesh for the sum of the electric susceptibility): 3.9 min on 4 vCPUs (AMD EPYC).", "Our DFT code, r²SCAN+rVV10 single point with band energies, 2 runs (4 atoms, 108 k-points): 7 s (bands at 56 k-points) and 8 s (bands at 98 k-points) on 4 vCPUs (Intel Xeon).", "Together these used 37 vCPU-minutes."]}}